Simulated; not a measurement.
{"formula": "SrMg9Cu3", "space_group": "C2/m", "property": "electric field gradients and quadrupole couplings", "method": {"name": "r²SCAN", "program": "dft", "known_error": "In our tests on 74 crystals, 83 quadrupole couplings of various elements lay typically 10% from the measured ones, and within 25% four times in five, though small ones can be far off."}, "notes": ["The gradients are for atoms at rest. Vzz is the tensor's principal value of largest size. A coupling is the size of eQVzz/h, for the isotope's tabulated quadrupole moment Q (Stone, IAEA, INDC(NDS)-0833, 2021). A site's number counts its element's sites in the structure's order."], "caution": "Some of these results are doubtful; see the notes after them.", "values": {"sites": {"Sr": {"Vzz_1e21_V_per_m2": 1.25, "asymmetry": 0.87, "isotope": "87Sr", "quadrupole_coupling_size_MHz": 9.21, "highest_NQR_line_MHz": 1.44}, "Mg1": {"Vzz_1e21_V_per_m2": -0.69, "asymmetry": 0.19, "isotope": "25Mg", "quadrupole_coupling_size_MHz": 3.32, "highest_NQR_line_MHz": 0.989}, "Mg2": {"Vzz_1e21_V_per_m2": -1.14, "asymmetry": 0.7, "isotope": "25Mg", "quadrupole_coupling_size_MHz": 5.46, "highest_NQR_line_MHz": 1.52}, "Mg3": {"Vzz_1e21_V_per_m2": -0.59, "asymmetry": 0.89, "isotope": "25Mg", "quadrupole_coupling_size_MHz": 2.84, "highest_NQR_line_MHz": 0.764}, "Cu1": {"Vzz_1e21_V_per_m2": -1.31, "asymmetry": 0.58, "Vzz_axis": "at 58° to its shortest bond (to Mg)", "isotope": "63Cu", "quadrupole_coupling_size_MHz": 6.95, "highest_NQR_line_MHz": 3.66}, "Cu2": {"Vzz_1e21_V_per_m2": -1.96, "asymmetry": 0.55, "Vzz_axis": "towards a neighbouring Cu", "isotope": "63Cu", "quadrupole_coupling_size_MHz": 10.4, "highest_NQR_line_MHz": 5.47}}}, "structure": {"cell": {"a": 5.486, "b": 14.381, "c": 7.172, "beta": 108.16}, "sites": [["Sr", "2a", 0, 0, 0], ["Mg", "2c", 0, 0, 0.5], ["Mg", "8j", 0.0859, 0.3864, 0.22], ["Mg", "8j", 0.1426, 0.1827, 0.3314], ["Cu", "2d", 0, 0.5, 0.5], ["Cu", "4e", 0.25, 0.25, 0]], "relaxed_in": "r²SCAN", "starting_structure": "a calculated one from the Alexandria database"}, "ground_state": {"method": "r²SCAN", "program": "dft", "energy_above_hull_meV_per_atom": 58, "magnetic_order": "none"}, "notes_on_the_results": {"notes": ["At Cu1, a coarser mesh of k-points changes the gradient by 9%.", "At Cu2, a coarser mesh of k-points changes the gradient by 5%.", "By Löwdin's projections, Cu1's d orbitals hold 9.86 electrons, and dxy + dx²−y² − (dxz + dyz)/2 − dz² is 0.00, with z along the axis of Vzz; Cu2's d orbitals hold 9.84 electrons, and dxy + dx²−y² − (dxz + dyz)/2 − dz² is +0.01, with z along the axis of Vzz. These counts move charge from anions to cations, so they compare only between sites with like neighbours, and to about 0.03 electron. A positive imbalance makes Vzz more positive, but uneven p orbitals, which aren't counted, often outweigh it.", "At Sr, Mg1, Mg2 and Mg3, a coarser mesh of k-points may change the gradient by up to a quarter, or by 0.04 × 10²¹ V/m² where it is small.", "Where the asymmetry is near 1, Vzz's sign and axis say little."]}, "run_times": {"this_property": ["r²SCAN single point with electric field gradients, 2 runs (13 atoms): 16 s (375 k-points) and 37 s (756 k-points) on 16 vCPUs (AMD EPYC).", "r²SCAN single point (13 atoms, 375 k-points): 23 s on 16 vCPUs (AMD EPYC).", "Together these used 20 vCPU-minutes."]}}